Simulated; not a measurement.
{"formula": "FrK2Ag3Sb2", "space_group": "R-3m", "property": "Mössbauer parameters", "of": {"nucleus": "121Sb"}, "method": {"name": "r²SCAN+rVV10", "program": "dft", "known_error": "In our tests its isomer shifts missed 16 measured ones by 0.5 mm/s on average, and its quadrupole couplings missed 83 measured ones of various elements, three of them Sb's, by 10% in the median."}, "notes": ["The parameters are for atoms at rest. Velocities are for the γ ray of 37.13 keV. The coupling is eQVzz, for the ground level's tabulated quadrupole moment Q of −543 mb (Stone, IAEA, INDC(NDS)-0833, 2021).", "The isomer shift is against InSb, from the density at the nucleus by a straight line that is fitted to the measured shifts of 16 sites. In our tests that line put InSb itself at +0.47 mm/s, and not at zero. How well it ranks similar crystals hasn't been tested.", "Spin–orbit coupling is left out, which can move the gradients at and beside Sb. In our tests it moved some heavy elements' by next to nothing, and Bi's in Bi₂Se₃ by over half.", "The remaining notes are on the crystal's structure and ground state.", "Nearly all the compounds of Fr from which the hull is built are copies of like elements' compounds, so a missing competing phase is likelier than usual.", "The gap in r²SCAN+rVV10 is typically 20 to 30% too narrow, by our tests.", "With spin–orbit coupling a gap in r²SCAN+rVV10 is usually too narrow, so it needn't be nearer the real one than the gap without."], "structure": {"cell": {"a": 6.236, "c": 22.979}, "sites": [["Fr", "3a", 0, 0, 0], ["K", "6c", 0, 0, 0.4138], ["Ag", "9d", 0.5, 0, 0.5], ["Sb", "6c", 0, 0, 0.2546]], "relaxed_in": "r²SCAN+rVV10", "starting_structure": "a guess, made by putting other elements into another crystal's structure, with its cell estimated from like compounds, by learned potentials and a fit to DFT's volumes"}, "values": {"sites": {"Sb": {"isomer_shift_mm_per_s": 0.86, "quadrupole_coupling_mm_per_s": -2.76, "Vzz_1e21_V_per_m2": 6.28, "asymmetry": 0, "Vzz_axis": "along c"}}}, "ground_state": {"method": "r²SCAN+rVV10", "program": "dft", "energy_above_hull_meV_per_atom": 0, "magnetic_order": "none"}, "notes_on_the_results": {"notes": ["By Löwdin's projections, Sb's valence shell holds 1.74 s and 4.40 p electrons, of which the p orbital along the axis of Vzz holds 1.41 electrons, and the two across it 1.50 each on average. These counts move charge from anions to cations, so they compare only between sites with like neighbours, and to about 0.03 electron. In our tests an imbalance of under 0.2 electron followed the gradient poorly. In a few test crystals an s electron was worth about −19 mm/s of shift, and a p electron +1."]}, "run_times": {"this_property": ["r²SCAN+rVV10 single point with electric field gradients (8 atoms, 196 k-points): 54 s on 4 vCPUs (Intel Xeon).", "r²SCAN+rVV10 single point (8 atoms, 196 k-points): 48 s on 4 vCPUs (Intel Xeon).", "Together these used 6.8 vCPU-minutes."]}}